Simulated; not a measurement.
{"series": "adsorption of a growth species, as the face changes (reaction: GaCl(g) → GaCl*; crystal: AlN; cover: none)", "what_changes": "the face", "about": "These values are gathered from the members' own records, and the series may have further members that aren't given here. A pair of members is compared in the methods that have both. The methods disagree on it if two put it in opposite orders, each by more than any stated margin, and it's otherwise too close to tell if one is within that margin. Signs are counted likewise. A percentage is null where the mean size is within the margin. Agreement between methods doesn't show that they're right.", "quantities": [{"quantity": "the adsorption energy, in eV", "methods_and_checks": ["Plane-wave PAW DFT on slabs in the DFT code, with no zero-point terms. A learned potential proposed the structures, r²SCAN+rVV10 converged them, and any other method is a single point on those. This sort of step hasn't been checked against measurements. Where 17 of our saddles' energies from the gas were set against experiments, mostly for small molecules on silicon and metals, r²SCAN+rVV10 was off by 0.38 eV on average (70% of their mean size), and too low in 16. On the same structures the error was 0.30 eV (55%) in rev-vdW-DF2, 0.28 eV (51%) in RPBE. RPBE has no dispersion term, so can put a state that dispersion binds, as it does a large adsorbed molecule, far too high. The methods' agreement is therefore also counted without it."], "members": [{"member": "(000-1)-2×2 with metal adatoms", "note": "Its own record lists a doubt. It opens a bond of the surface's as it binds.", "r²SCAN+rVV10": -1.55, "HSE06-D3(BJ)": -1.68, "rev-vdW-DF2": -1.17, "RPBE": -0.68, "ωB97M-V": -1.4}, {"member": "(0001)-2×2 with metal adatoms", "note": "Its own record lists a doubt.", "r²SCAN+rVV10": -2.48, "HSE06-D3(BJ)": -2.62, "rev-vdW-DF2": -2.09, "RPBE": -1.64, "ωB97M-V": -2.23}, {"member": "(10-10)", "r²SCAN+rVV10": -2.5, "HSE06-D3(BJ)": -2.59, "rev-vdW-DF2": -2.19, "RPBE": -1.55, "ωB97M-V": -2.41}], "agreement": {"margin": 0.03, "all methods but RPBE": {"on_each_member's_sign": {"agree": 3, "disagree": 0}, "on_each_pair's_order": {"agree": 2, "disagree": 0, "too_close_to_tell": 1}}, "all methods": {"on_each_member's_sign": {"agree": 3, "disagree": 0}, "on_each_pair's_order": {"agree": 2, "disagree": 1}}, "HSE06-D3(BJ) against r²SCAN+rVV10": {"on_each_member's_sign": {"agree": 3, "disagree": 0}, "on_each_pair's_order": {"agree": 2, "disagree": 0, "too_close_to_tell": 1}, "mean_difference": -0.12, "mean_absolute_difference_as_percent_of_the_mean_size": 5.5, "mean_absolute_difference_in_changes_between_members_as_percent_of_their_mean_size": 5.3}, "rev-vdW-DF2 against r²SCAN+rVV10": {"on_each_member's_sign": {"agree": 3, "disagree": 0}, "on_each_pair's_order": {"agree": 2, "disagree": 0, "too_close_to_tell": 1}, "mean_difference": 0.36, "mean_absolute_difference_as_percent_of_the_mean_size": 16.5, "mean_absolute_difference_in_changes_between_members_as_percent_of_their_mean_size": 8.4}, "ωB97M-V against r²SCAN+rVV10": {"on_each_member's_sign": {"agree": 3, "disagree": 0}, "on_each_pair's_order": {"agree": 2, "disagree": 0, "too_close_to_tell": 1}, "mean_difference": 0.163, "mean_absolute_difference_as_percent_of_the_mean_size": 7.5, "mean_absolute_difference_in_changes_between_members_as_percent_of_their_mean_size": 16.8}, "RPBE against r²SCAN+rVV10": {"on_each_member's_sign": {"agree": 3, "disagree": 0}, "on_each_pair's_order": {"agree": 2, "disagree": 0, "too_close_to_tell": 1}, "mean_difference": 0.887, "mean_absolute_difference_as_percent_of_the_mean_size": 40.7, "mean_absolute_difference_in_changes_between_members_as_percent_of_their_mean_size": 11.6}}}]}